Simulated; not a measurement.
{"formula": "HfZn12", "space_group": "I4/mmm", "property": "Bader charges", "method": {"name": "r²SCAN, with Bader's analysis of the density", "program": "our DFT code", "known_error": "In our tests on over 100 crystals, our DFT code's and VASP's mean charges of an element differed by 0.01 e in the median, and by about 0.3 e at most, in perchlorates, where our DFT code's match a calculation with all the electrons."}, "notes": ["Sites are numbered by element in the order of the structure's list, and are given only where an element's atoms differ by 0.05 e or more.", "A Bader charge is not an oxidation state: in a salt it's usually smaller, and in an alloy it also counts how the atoms share the space.", "Our own script averages the atoms' charges, and gives any maximum of the density on a bond between two like atoms of a non-metal or metalloid to those atoms.", "Electrons between the atoms, as in an electride, count as an atom's unless the density has a maximum there.", "The values leave out spin–orbit coupling."], "structure": {"cell": {"a": 8.575, "c": 5.118}, "sites": [["Hf", "2a", 0, 0, 0], ["Zn", "8f", 0.25, 0.25, 0.25], ["Zn", "8i", 0.3513, 0, 0], ["Zn", "8j", 0.2881, 0.5, 0]], "relaxed_in": "r²SCAN", "starting_structure": "a calculated one from the Alexandria database"}, "values": {"mean_charges_e": {"Hf": 1.45, "Zn": -0.12}, "charges_of_unlike_sites_e": {"Zn1": -0.12, "Zn2": -0.08, "Zn3": -0.16}, "mean_basin_volumes_Å3": {"Hf": 16.7, "Zn": 14.3}}, "ground_state": {"method": "r²SCAN", "program": "our DFT code", "energy_above_hull_meV_per_atom": 0, "magnetic_order": "none"}, "run_times": {"this_property": ["Our DFT code, r²SCAN single point with Bader charges (13 atoms, 500 k-points): 46 s on 4 vCPUs (AMD EPYC)."]}}